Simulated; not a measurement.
{"material": "P4/mbm YB₄(100) on Cmcm CaAg(010)", "family": "joints between two conductors", "design": {"substrate": "CaAg", "film": "YB4", "fit": 1}, "method": "One abrupt interface between two stoichiometric slabs in vacuum, at 0 K, with the film strained to the substrate. Indices are on the axes of each space group's standard setting. Each crystal was relaxed beforehand in r²SCAN+rVV10 in VASP. The learned potential PET-MAD ranked its faces and endings, and with D3 chose the arrangement, and but for magnetic metals and some other magnets set the film's thinning and inner displacements and each slab's far face, which DFT holds as they are. r²SCAN+rVV10 in our DFT code (PAW, 480 eV, dipole correction) relaxed up to 6 Å on each side of the interface, and the same atoms of each slab alone, for up to three pairs of endings. The values are those of the pair with the highest work of separation less the cost of its two cuts, which is the potential's less what the bare slabs gain in DFT.", "check_against_measurements": {"summary": "The works were compared with published values for 30 pairs. The 6 pairs of solid elements, whose values rest on estimated surface energies, were 0.27 J/m² off (root mean square), but the 24 of a metal on a carbide, nitride or boride, mostly measured as liquid drops and then raised by 28% (the median by which the solid metals' calculated surface energies exceed their liquids' measured surface tensions), were 1.3 J/m² too high on average, and their differences hardly beat predicting none (1.15 against 1.26 J/m²). The work functions of 41 faces, nearly all of elements, were 0.31 eV off, and 0.11 eV too low on average. Works between other compounds, and the distance, are unchecked. About a fifth of the library was added after this comparison: most of its magnets, ordered alloys and semimetals, every crystal of over 24 atoms, and those with Pr, Nd or a noble gas.", "properties": {"work of separation": {"bar": "missed, with an error in a change of 1.18 J/m², against a bar of 0.45 and 1.44 for predicting no change", "least_change_taken_as_resolved": "1.45 J/m²"}, "contact potential": {"bar": "missed, with an error in a change of 0.41 eV, against a bar of 0.30 and 0.82 for predicting no change", "least_change_taken_as_resolved": "0.45 eV"}}}, "warnings": ["Nothing tests how far the two crystals would react in time, or whether this interface could be grown. Other faces, endings or oxygen contents can give very different values."], "caution": "Some of these results are doubtful; see the notes after them.", "substrate": {"formula": "CaAg", "space_group": "Cmcm", "lattice_lengths_A": [3.979, 11.276, 4.695], "face": "(010)", "cells_in_the_ending": 1, "outer_planes_before_relaxing": "Ca, Ag at 0.8 Å, Ag at 2.4 Å", "on_the_relaxed_bare_face": "each element's outermost atom lies at a depth of 0.0 Å for Ca and 0.7 Å for Ag", "bare_work_function_eV": 2.74}, "film": {"formula": "YB4", "space_group": "P4/mbm", "lattice_lengths_A": [7.096, 7.096, 4.013], "face": "(100)", "cells_in_the_ending": 1, "outer_planes_before_relaxing": "YB, B at 0.7 Å, B₃ at 1.2 Å, B at 1.6 Å", "on_the_relaxed_bare_face": "each element's outermost atom lies at a depth of 0.0 Å for B and 0.0 Å for Y", "note": "The lattice lengths are the unstrained crystal's, and the bare levels the strained film's.", "bare_work_function_eV": 3.78}, "fit": "2 cells of YB₄(100) on 3 of CaAg(010), with [001] along [100], in 56.1 Å² and 116 atoms; the film is strained by −0.8% and −0.8% in the plane and +0.2% along its normal", "values": {"work_of_separation_J_per_m2": 2.0, "shortest_distance_across_A": 2.26, "contact_potential_eV": 1.04}, "standard_errors": {}, "definitions": {"work_of_separation_J_per_m2": "The energy to part the interface into two relaxed slabs, with the film still strained.", "shortest_distance_across_A": "The shortest distance between an atom of the substrate and one of the film.", "contact_potential_eV": "The film's work function less the substrate's, on the bare faces that join."}, "search": ["the learned potential PET-MAD, with D3's dispersion, relaxed 32 placings, and has a work of separation of 2.08 J/m² for this one", "CaAg ends, before relaxing and in one cell of its face, in Ca, Ag at 0.8 Å, Ag at 2.4 Å", "YB₄ ends, before relaxing and in one cell of its face, in YB, B at 0.7 Å, B₃ at 1.2 Å, B at 1.6 Å"], "other_endings": [], "bonding": "shortest distance across 2.26 Å (B–Ag, the film's atom first); contacts within 1.17 times their covalent radii and 0.7 Å of both atoms' shortest: B–Ag 1.8 per nm² at 2.26 Å, B–Ca 25.0 per nm² at 2.71–2.92 Å, Y–Ca 3.6 per nm² at 3.01–3.28 Å, Y–Ag 3.6 per nm² at 3.24 Å", "structure": {"cell_A": [[3.979, 0.0, 0.0], [0.0, 14.086, 0.0], [0.0, 0.0, 43.2]], "symbols": "Ca Ag Ag Ca Ca Ag Ag Ca Ca Ag Ag Ca Ca Ag Ag Ca Ca Ag Ag Ca Ca Ag Ag Ca Ca Ag Ag Ca Ca Ag Ag Ca Ca Ag Ag Ca Y B B B B B B B B Y Y B B B B B B B B Y Y B B B B B B B B Y Y B B B B B B B B Y Y B B B B B B B B Y Y B B B B B B B B Y Y B B B B B B B B Y Y B B B B B B B B Y", "substrate_atoms": 36, "positions_from_the_learned_potential_A": [[0.0, 1.18, 6.93], [1.99, 3.52, 7.7], [1.99, 1.17, 9.32], [3.98, 3.52, 10.09], [1.99, 1.17, 12.49], [3.98, 3.52, 13.27], [0.0, 1.17, 14.92], [1.99, 3.52, 15.69], [3.98, 1.22, 18.36], [1.99, 3.42, 19.47], [1.99, 1.07, 20.94], [0.0, 5.51, 22.3], [0.0, 5.87, 6.93], [1.99, 8.22, 7.7], [1.99, 5.87, 9.32], [3.98, 8.22, 10.09], [1.99, 5.87, 12.49], [3.98, 8.22, 13.27], [0.0, 5.87, 14.92], [1.99, 8.22, 15.69], [0.0, 5.66, 17.98], [2.0, 8.42, 18.51], [1.99, 6.07, 20.09], [0.01, 8.25, 20.59], [0.0, 10.57, 6.93], [1.99, 12.91, 7.7], [1.99, 10.56, 9.32], [3.98, 12.91, 10.09], [1.99, 10.56, 12.49], [3.98, 12.91, 13.27], [0.0, 10.56, 14.92], [1.99, 12.91, 15.69], [0.0, 10.84, 18.22], [1.99, 12.97, 19.16], [2.0, 10.65, 21.03], [0.0, 12.85, 22.04], [0.0, 5.86, 36.26], [1.99, 4.06, 36.27], [1.99, 0.77, 35.49], [1.99, 2.43, 35.45], [0.81, 3.65, 35.09], [3.17, 3.65, 35.09], [1.99, 4.9, 34.7], [1.99, 6.56, 34.4], [1.99, 3.4, 33.8], [0.0, 1.46, 33.78], [0.0, 4.9, 32.79], [1.99, 6.9, 32.71], [1.99, 3.01, 32.12], [1.99, 1.35, 31.75], [3.18, 7.16, 31.48], [0.81, 7.16, 31.48], [1.99, 5.92, 31.21], [1.99, 4.25, 30.86], [1.99, 0.37, 30.23], [0.0, 2.36, 30.19], [0.0, 5.87, 29.23], [1.99, 3.89, 29.18], [1.99, 0.73, 28.55], [1.99, 2.4, 28.21], [0.81, 3.64, 27.93], [3.18, 3.64, 27.93], [1.99, 4.87, 27.66], [1.99, 6.54, 27.29], [1.99, 3.36, 26.7], [0.0, 1.39, 26.63], [0.0, 4.93, 25.65], [1.99, 6.9, 25.61], [1.99, 3.02, 25.02], [1.99, 1.37, 24.67], [3.17, 7.17, 24.33], [0.81, 7.17, 24.32], [1.99, 5.93, 24.06], [1.99, 4.25, 23.84], [1.99, 0.44, 23.12], [0.0, 2.34, 23.15], [0.0, 12.9, 36.26], [1.99, 11.11, 36.27], [1.99, 7.81, 35.49], [1.99, 9.48, 35.45], [0.81, 10.7, 35.09], [3.17, 10.69, 35.09], [1.99, 11.94, 34.7], [1.99, 13.61, 34.4], [1.99, 10.45, 33.8], [0.0, 8.51, 33.78], [0.0, 11.95, 32.79], [1.99, 13.94, 32.71], [1.99, 10.06, 32.12], [1.99, 8.4, 31.75], [3.18, 0.12, 31.48], [0.81, 0.12, 31.48], [1.99, 12.96, 31.21], [1.99, 11.29, 30.86], [1.99, 7.42, 30.23], [0.0, 9.4, 30.19], [0.0, 12.92, 29.23], [1.99, 10.94, 29.18], [1.99, 7.78, 28.55], [1.99, 9.44, 28.21], [0.81, 10.68, 27.93], [3.18, 10.68, 27.93], [1.99, 11.92, 27.66], [1.99, 13.58, 27.29], [1.99, 10.42, 26.69], [0.0, 8.43, 26.62], [0.0, 11.99, 25.64], [1.99, 13.94, 25.61], [1.99, 10.09, 25.01], [1.99, 8.4, 24.66], [3.18, 0.13, 24.35], [0.81, 0.13, 24.35], [1.99, 12.98, 24.04], [1.99, 11.32, 23.78], [1.99, 7.47, 23.05], [3.98, 9.5, 23.32]], "relaxed_positions_A": [[0.0, 1.18, 6.93], [1.99, 3.52, 7.7], [1.99, 1.17, 9.32], [3.98, 3.52, 10.09], [1.99, 1.17, 12.49], [3.98, 3.52, 13.27], [0.0, 1.17, 14.92], [1.99, 3.52, 15.69], [3.98, 1.22, 18.37], [1.99, 3.41, 19.36], [1.99, 1.11, 20.96], [0.0, 5.5, 22.29], [0.0, 5.87, 6.93], [1.99, 8.22, 7.7], [1.99, 5.87, 9.32], [3.98, 8.22, 10.09], [1.99, 5.87, 12.49], [3.98, 8.22, 13.27], [0.0, 5.87, 14.92], [1.99, 8.22, 15.69], [0.0, 5.66, 17.96], [1.99, 8.4, 18.53], [1.99, 6.06, 20.08], [0.01, 8.26, 20.6], [0.0, 10.57, 6.93], [1.99, 12.91, 7.7], [1.99, 10.56, 9.32], [3.98, 12.91, 10.09], [1.99, 10.56, 12.49], [3.98, 12.91, 13.27], [0.0, 10.56, 14.92], [1.99, 12.91, 15.69], [0.0, 10.83, 18.26], [1.99, 12.98, 19.26], [1.99, 10.67, 21.06], [0.0, 12.85, 22.05], [0.0, 5.86, 36.28], [1.99, 4.07, 36.28], [1.99, 0.77, 35.5], [1.99, 2.44, 35.46], [0.81, 3.66, 35.1], [3.17, 3.66, 35.1], [1.99, 4.9, 34.71], [1.99, 6.57, 34.41], [1.99, 3.41, 33.81], [-0.0, 1.47, 33.8], [-0.0, 4.91, 32.8], [1.99, 6.9, 32.72], [1.99, 3.02, 32.14], [1.99, 1.36, 31.76], [3.18, 7.17, 31.5], [0.81, 7.17, 31.5], [1.99, 5.93, 31.22], [1.99, 4.26, 30.87], [1.99, 0.38, 30.25], [0.0, 2.36, 30.2], [0.0, 5.88, 29.24], [1.99, 3.9, 29.19], [1.99, 0.74, 28.56], [1.99, 2.4, 28.23], [0.81, 3.65, 27.95], [3.17, 3.65, 27.94], [1.99, 4.88, 27.67], [1.99, 6.56, 27.31], [1.99, 3.36, 26.71], [0.0, 1.41, 26.65], [0.0, 4.95, 25.7], [1.99, 6.91, 25.62], [1.99, 3.02, 25.03], [1.99, 1.36, 24.67], [3.17, 7.17, 24.33], [0.81, 7.17, 24.33], [1.99, 5.92, 24.09], [1.99, 4.25, 23.85], [1.99, 0.44, 23.12], [0.0, 2.34, 23.17], [0.0, 12.9, 36.28], [1.99, 11.11, 36.28], [1.99, 7.82, 35.5], [1.99, 9.48, 35.46], [0.81, 10.7, 35.1], [3.17, 10.7, 35.1], [1.99, 11.94, 34.71], [1.99, 13.61, 34.41], [1.99, 10.45, 33.81], [-0.0, 8.51, 33.8], [-0.0, 11.95, 32.8], [1.99, 13.95, 32.72], [1.99, 10.06, 32.14], [1.99, 8.4, 31.76], [3.18, 0.12, 31.5], [0.81, 0.12, 31.5], [1.99, 12.97, 31.22], [1.99, 11.3, 30.87], [1.99, 7.42, 30.25], [0.0, 9.4, 30.2], [0.0, 12.92, 29.24], [1.99, 10.94, 29.19], [1.99, 7.78, 28.56], [1.99, 9.45, 28.22], [0.81, 10.69, 27.95], [3.17, 10.69, 27.95], [1.99, 11.93, 27.67], [1.99, 13.6, 27.31], [1.99, 10.42, 26.7], [0.0, 8.46, 26.65], [0.0, 12.02, 25.69], [1.99, 13.94, 25.62], [1.99, 10.09, 25.02], [1.99, 8.41, 24.66], [3.17, 0.13, 24.35], [0.81, 0.13, 24.35], [1.99, 12.97, 24.07], [1.99, 11.32, 23.8], [1.99, 7.48, 23.07], [3.98, 9.51, 23.34]], "largest_force_eV_per_A": 0.027}, "notes_on_the_results": {"warnings": ["The joined cell has rearranged, moving an atom of Ca in CaAg by 2.2 Å, and another search could end elsewhere.", "The crystals have begun to react or mix, and the values include that. These atoms have lost at least half of their shortest bonds to their own crystal, and are bonded to the other: 1 Ca of CaAg (from Ag to B)."]}, "run_times": ["structure search with the learned potential PET-MAD and D3 (116 atoms): 325 s on 16 vCPUs (AMD EPYC).", "r²SCAN+rVV10 relaxation of a slab in our DFT code, 2 runs (80 to 116 atoms): 80 to 262 s each on 16 vCPUs (AMD EPYC).", "r²SCAN+rVV10 single point of a slab in our DFT code, 2 runs (80 to 116 atoms): 44 to 114 s each on 16 vCPUs (AMD EPYC).", "r²SCAN+rVV10 relaxation of a slab in our DFT code (36 atoms): 141 s on 16 vCPUs (Intel Xeon).", "r²SCAN+rVV10 single point of a slab in our DFT code (36 atoms): 100 s on 16 vCPUs (AMD EPYC)."]}